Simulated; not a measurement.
{"formula": "SrZr(PO4)2", "space_group": "P-1", "property": "point defect", "of": {"defect": "O vacancy", "site": ["O", "2i", 0.3105, 0.8971, 0.5778]}, "method": {"name": "DD-RSH-CAM supercell at one k-point, with the atoms held where r²SCAN left them after a search in PBEsol, and corrected for its size", "program": "VASP 6.6.1, with our DFT code for the band gap and the permittivities, and pydefect 0.10.1 for the correction", "known_error": "Seven anion vacancies' levels were 0.2 eV from measured ones on average."}, "notes": ["VASP then ran DD-RSH-CAM on three of the defect's structures and on the perfect cell, with the atoms held. Those are the states that were stable in r²SCAN or might become so, and the hybrid hasn't tested any other charge. The valence-band top is the perfect cell's highest level, moved by r²SCAN's step from its k-point to the true top, and the gap of 8.4 eV is DD-RSH-CAM's by our DFT code. DD-RSH-CAM's share of exact exchange falls from 100% at short range to 33% at long range, which is the inverse of the crystal's electronic permittivity, and is half way between at 0.3 Å. Where a band edge is made of d levels whose shell isn't full, DD-RSH-CAM's gap can be far too wide: by 1 to 3 eV in the monoxides from MnO to NiO (Liu et al., 2020, J. Phys.: Condens. Matter 32, 015502). In our tests it is 0.7 eV too wide in TiO₂, whose shell is empty, and in LiCoO₂, whose cobalt has no moment, it is 6.5 eV where HSE06 gives 4.2.", "Only the nearest neighbours are listed, so longer bonds may be left out.", "The remaining notes are on the crystal's structure and ground state.", "The gap in r²SCAN is typically 20 to 30% too narrow, by our tests."], "caution": "Some of these results are doubtful; see the notes after them.", "structure": {"cell": {"a": 5.143, "b": 7.753, "c": 7.911, "alpha": 92.6, "beta": 95.97, "gamma": 90.35}, "sites": [["Sr", "2i", 0.1988, 0.0241, 0.2705], ["Zr", "2i", 0.1614, 0.5268, 0.2224], ["P", "2i", 0.2847, 0.2492, 0.872], ["P", "2i", 0.2995, 0.7098, 0.6251], ["O", "2i", 0.0617, 0.6858, 0.7281], ["O", "2i", 0.0878, 0.2574, 0.7091], ["O", "2i", 0.192, 0.4175, 0.9663], ["O", "2i", 0.2387, 0.0872, 0.961], ["O", "2i", 0.2697, 0.5803, 0.4732], ["O", "2i", 0.3105, 0.8971, 0.5778], ["O", "2i", 0.4301, 0.7266, 0.1679], ["O", "2i", 0.4518, 0.3335, 0.2594]], "relaxed_in": "r²SCAN", "starting_structure": "a calculated one from the Materials Project"}, "values": {"host_band_gap_eV": 8.42, "stable_charges": [2, 0], "further_charges_may_be_stable": true, "transition_levels": [{"charges": "+2/0", "above_valence_band_eV": 4.83, "below_conduction_band_eV": 3.59}]}, "ground_state": {"method": "r²SCAN", "program": "our DFT code", "energy_above_hull_meV_per_atom": 5, "magnetic_order": "none"}, "notes_on_the_results": {"notes": ["Charges from +2 to 0 were calculated, in a supercell of 96 atoms whose images lie 10.8 Å apart. There, at one mean-value k-point, away from Γ, VASP relaxed eight defect structures with PBEsol, and then, with r²SCAN, the best at each charge that the defect held. A relaxation stops, often at its first step in the second functional, once it is predicted to gain under 4 meV more in the first or 8 meV in the second, and that gain is counted. One that runs out of steps may have up to 50 meV left. The size correction (after Kumagai and Oba) uses a static permittivity of 8.6 to 11.8 by axis. Of three sites it is on the one that is lowest at a charge of +2, by 0.27 and 1.79 eV in PBEsol. Its other charges were started only there, and on another site its levels may differ. Of the eight sites that O has, only three were calculated.", "As the Fermi level rises through the gap, the defect's charge goes from +2 to 0. (+2/0) lies 4.83 eV above the valence-band top and 3.59 eV below the conduction-band bottom. It takes more than one electron at once (negative U), and there the charge +1 lies 0.62 eV higher. No negative state was found to be stable in the gap.", "Counting from the valence-band top, the study from r²SCAN's energies, in HSE06's gap of 6.1 eV, has (+2/0) at 3.07 eV. That puts (+2/0) 3.03 eV below HSE06's conduction-band bottom.", "At a charge of +2, one O atom nearby moves 1.3 Å towards the site, and then has 2 P at 1.65 Å, while one other O atom moves 0.9 Å away from the site. At a charge of 0, its nearest P (at first 1.52 Å away) moves about 0.15 Å inwards.", "At a charge of 0, DD-RSH-CAM leaves a force of 1.1 eV/Å, net of any in the perfect cell, on an atom, so that state might gain up to some tenths of an eV by relaxing.", "No run was made at a negative charge, since the search stops where PBEsol shows no level of the defect's own for more electrons, so such a state isn't ruled out."]}, "run_times": {"this_property": ["Our DFT code, r²SCAN DFPT permittivity and Born charges with their ground state (24 atoms, 36 k-points, further k-points of its own for the field's response): 16 s on 16 vCPUs (AMD EPYC).", "Our DFT code, RPA@r²SCAN dielectric matrix at one q-point with its ground state (24 atoms, 2 k-points, 1,307 empty bands, 150 eV screening cutoff): 33 s on 16 vCPUs (AMD EPYC).", "Our DFT code, DD-RSH-CAM single point (24 atoms, 16 k-points): 62 s on 16 vCPUs (AMD EPYC).", "Our DFT code, DD-RSH-CAM's screened stand-in single point with band energies (24 atoms, 16 k-points, bands at 2 k-points): 82 s on 16 vCPUs (AMD EPYC).", "Our DFT code, r²SCAN single point (24 atoms, 36 k-points): 18 s on 4 vCPUs (Intel Xeon).", "Our DFT code, HSE06 single point with band energies (24 atoms, 16 k-points, bands at 2 k-points): 95 s on 16 vCPUs (AMD EPYC).", "Our DFT code, r²SCAN single point with band energies (24 atoms, 64 k-points, bands at 4 k-points): 11 s on 16 vCPUs (AMD EPYC).", "Our DFT code, r²SCAN DFPT Γ-point phonons, permittivity and Born charges with their ground state (24 atoms, 36 k-points, further k-points of its own for the field's response): 63 s on 16 vCPUs (AMD EPYC).", "pydefect, finite-size charge corrections, 10 runs: 2 to 3 s each on 4 vCPUs (AMD EPYC), summing to 22 s.", "Its runs, timed or not, include those on the perfect crystal, and the semilocal search for the defect's structures."]}}